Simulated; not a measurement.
{"formula": "CuAu7Ga2Sb2", "space_group": "I4/mmm", "property": "orbital make-up of the electronic states", "method": {"name": "r²SCAN, with Löwdin's projections of the states", "program": "our DFT code", "known_error": "In our tests on 61 crystals, our DFT code and VASP agreed within 0.05 eV on a centre and 1 point on a share nine times in ten, but another choice of orbitals often changes a share by 10 to 60% of itself, and typically moves a centre by 0.1 eV, or by 0.3 for an early metal's d and 0.7 for a metal's p."}, "notes": ["Our DFT code projects the states on free atoms' orbitals, made orthogonal by Löwdin's method, and our own script averages over energy, so counts and shares are approximate.", "A shell's centre is the mean energy of the middle 80% of its filled states, over all its element's atoms, and its marks are the means around their 10% and 90% points. Its count includes its share of the bonds, so a formally empty shell has one too.", "Energies are from the Fermi level, and states are counted down to −12 eV, or −17 for Ga 4s, Ga 4p, Sb 5s and Sb 5p. A shell may have gaps between its marks, so its centre is a mean and needn't be a level. Weight in a distant band can pull a mark far out, and the centre too.", "Densities of states are of both spins, and are converged to about 5%, except beside narrow peaks and in dips. Those at the Fermi level are averaged over about 0.1 eV, so beside a steep edge they take in its tail.", "The rest of the states lies in shells that aren't named, such as most elements' outer s, or in no orbital, as between the atoms. Most metals' empty p shells aren't projected on, so their neighbours' counts and shares take in part of that weight.", "These states are calculated without spin–orbit coupling, which would split Au 5d and Sb 5p."], "values": {"filled_shells": {"Cu 3d": {"electrons_per_atom": 9.8, "centre_eV": -2.2, "lower_mark_eV": -3.8, "upper_mark_eV": -1.7}, "Au 5d": {"electrons_per_atom": 9.6, "centre_eV": -4.95, "lower_mark_eV": -6.6, "upper_mark_eV": -3.1}, "Ga 4s": {"electrons_per_atom": 1.5, "centre_eV": -6.11, "lower_mark_eV": -8.9, "upper_mark_eV": -1.4}, "Ga 4p": {"electrons_per_atom": 2.1, "centre_eV": -3.43, "lower_mark_eV": -7.4, "upper_mark_eV": -0.4}, "Sb 5s": {"electrons_per_atom": 1.9, "centre_eV": -9.23, "lower_mark_eV": -11.4, "upper_mark_eV": -2.9}, "Sb 5p": {"electrons_per_atom": 3.3, "centre_eV": -3.44, "lower_mark_eV": -6.8, "upper_mark_eV": -0.6}}, "states_at_the_fermi_level_per_eV_per_atom": 0.35, "mean_states_per_eV_per_atom_in_ranges_from_the_fermi_level": {"−1.5 to 0 eV": 0.36, "−0.3 to 0 eV": 0.35, "0 to 0.3 eV": 0.38, "0 to 1.5 eV": 0.36}, "shares_at_the_fermi_level_percent": {"Sb 5p": 29, "Ga 4p": 22, "Au 5d": 16, "Ga 4s": 3, "Cu 3d": 2, "Sb 5s": 2, "the rest": 27}, "states_at_the_fermi_level_per_eV_per_atom_of_its_element": {"Cu 3d": 0.092, "Au 5d": 0.094, "Ga 4s": 0.054, "Ga 4p": 0.45, "Sb 5s": 0.041, "Sb 5p": 0.59}}, "structure": {"cell": {"a": 3.976, "c": 31.379}, "sites": [["Cu", "2a", 0, 0, 0], ["Au", "2b", 0, 0, 0.5], ["Au", "4e", 0, 0, 0.2998], ["Au", "8g", 0, 0.5, 0.0667], ["Ga", "4e", 0, 0, 0.3788], ["Sb", "4e", 0, 0, 0.2116]], "relaxed_in": "r²SCAN", "starting_structure": "a calculated one from the Alexandria database"}, "ground_state": {"method": "r²SCAN", "program": "our DFT code", "energy_above_hull_meV_per_atom": 75, "magnetic_order": "none"}, "notes_on_the_results": {"notes": ["Within 1.5 eV of the Fermi level the density of states, per eV and atom and averaged over about 0.1 eV, is highest (0.41) at −1.25 eV. Within 1.5 eV of the Fermi level it is lowest (0.31) at −0.70 eV.", "The remaining notes are on the crystal's structure and ground state.", "The crystal's relaxation began in space group C2/m with 12 atoms in the primitive cell, and ended within 0.03 Å of the higher symmetry of space group I4/mmm."]}, "run_times": {"this_property": ["Our DFT code, r²SCAN single point with density of states (12 atoms, 243 k-points, 1,445-point k-mesh for the density of states): 3.0 min on 16 vCPUs (Intel Xeon)."]}}